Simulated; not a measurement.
{"formula": "Cs3Cd2F7", "space_group": "I4/mmm", "property": "effective masses", "method": {"name": "r²SCAN without spin–orbit coupling or phonons, as the bare bands' conductivity masses, averaged over each edge's carriers at 300 K", "program": "The DFT code and BoltzTraP2 26.3.1", "known_error": "In our tests against HSE06 with spin–orbit coupling, r²SCAN's mean masses were 8% off for the electrons of 12 semiconductors and 13% off for the holes of nine, which were mostly too light."}, "notes": ["A carrier's mass is the harmonic mean over directions.", "The distance to the next band is the least at one k-point, among the states within 0.1 eV of the edge.", "Values are capped at 50 mₑ. A heavier mass is only rough, and the interpolation's noise can make it far too light.", "Coordinates of k are in the reciprocal axes of the conventional cell.", "The remaining notes are on the crystal's structure and ground state.", "The gap of a halide in r²SCAN is typically 25 to 35% too narrow, by our tests."], "structure": {"cell": {"a": 4.482, "c": 23.646}, "sites": [["Cs", "2a", 0, 0, 0], ["Cs", "4e", 0, 0, 0.1857], ["Cd", "4e", 0, 0, 0.4052], ["F", "2b", 0, 0, 0.5], ["F", "4e", 0, 0, 0.3118], ["F", "8g", 0, 0.5, 0.0943]], "relaxed_in": "r²SCAN", "starting_structure": "a calculated one from the Open Quantum Materials Database"}, "values": {"electron_mass_mₑ": 0.5, "electron_masses_by_direction_mₑ": {"in the ab plane": 0.47, "along c": 0.59}, "electron_density_of_states_mass_mₑ": 0.5, "effective_density_of_conduction_states_at_300_K_per_cm3": 8.8e+18, "conduction_bottom_at": "Γ", "distance_to_the_next_conduction_band_eV": 1.13, "hole_mass_mₑ": 2.3, "hole_masses_by_direction_mₑ": {"in the ab plane": 1.5, "along c": "over 50"}, "hole_density_of_states_mass_mₑ": 9.8, "effective_density_of_valence_states_at_300_K_per_cm3": 7.7e+20, "valence_top_at": "zone-boundary point k = (0.5, 0.5, 0.5)", "distance_to_the_next_valence_band_eV": 0.0}, "ground_state": {"method": "r²SCAN", "program": "dft", "energy_above_hull_meV_per_atom": 0, "magnetic_order": "none"}, "notes_on_the_results": {"notes": ["Holes, whose edge lies at the zone-boundary point k = (0.5, 0.5, 0.5): 1.50 mₑ in the ab plane and 2400 along c, with a harmonic mean of 2.25. Their density-of-states mass, with all bands and valleys, is 9.84 mₑ. Two bands meet at the edge, to within 5 meV."]}, "run_times": {"this_property": ["r²SCAN single point with band energies, 3 runs (12 atoms, 49 k-points): from 5 s (bands at 1 k-point) to 14 s (bands at 51 k-points) on 4 vCPUs, summing to 30 s.", "r²SCAN single point with band energies, 4 runs (12 atoms, 49 k-points): from 8 s (bands at 181 k-points) to 18 s (bands at 320 k-points) on 16 vCPUs, summing to 48 s.", "BoltzTraP2, band interpolation and Boltzmann transport (12 atoms, 4 bands, 475 irreducible k-points): 11 s on 4 vCPUs (AMD EPYC).", "Together these used 16 vCPU-minutes."]}}